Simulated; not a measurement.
{"formula": "SrSO4", "space_group": "Pnma", "property": "the electronic and static permittivities, Born charges and optical vibrations at Γ", "method": {"name": "the dielectric response, starting from the crystal as relaxed in r²SCAN0", "program": "our DFT code", "run_in": "r²SCAN0", "as_run": ["Our DFT code calculated the response to a field and the vibrations at Γ by perturbation theory in r²SCAN0, for the relaxed crystal. The force constants come from a coarser k-mesh than usual, and are corrected by the change that r²SCAN shows between the two."], "by_quantity": ["birefringence: r²SCAN0, of the electrons alone, at long wavelengths; in size", "refractive index: r²SCAN0, of the electrons alone, at long wavelengths"], "in_general": "Perturbation theory gives the electronic permittivity and, except in most magnets, the Born charges. Where it can't take the ground state's functional, another stands in. Harmonic vibrations give the ions' part. Against measurements, r²SCAN's electronic permittivity was typically 5% off (HSE06's 2%), at worst 31% high or 66% low, and the top frequency 3%. Across 120 crystals, r²SCAN's static permittivity was typically 4% off below 20, and 21% above. Our DFT code gives the electrons' response and force constants. A repeat uses VASP. Our own scripts take slopes where runs give only forces or Berry phases, impose symmetry and sum rules, find the modes, and apply Gonze and Lee's formulas."}, "notes": ["Our DFT code calculated the response to a field and the vibrations at Γ by perturbation theory in r²SCAN0, for the relaxed crystal. The force constants come from a coarser k-mesh than usual, and are corrected by the change that r²SCAN shows between the two."], "caution": "Some of these results are doubtful; see the notes after them.", "structure": {"cell": {"a": 8.312, "b": 5.337, "c": 6.847}, "sites": [["Sr", "4c", 0.1837, 0.25, 0.1573], ["S", "4c", 0.0629, 0.25, 0.6839], ["O", "4c", 0.1946, 0.25, 0.5423], ["O", "4c", 0.4064, 0.25, 0.91], ["O", "8d", 0.0778, 0.0264, 0.8094]], "relaxed_in": "r²SCAN0", "starting_structure": "a measured one from the Crystallography Open Database"}, "values": {"electronic_permittivity": 2.55, "static_permittivity": 15.8, "refractive_index": 1.598, "birefringence": 0.01, "lowest_optical_vibration_at_Γ_in_cm⁻¹": -5, "highest_vibration_at_Γ_without_the_longitudinal_shift_in_cm⁻¹": 1297, "highest_vibration_at_Γ_with_the_longitudinal_shift_in_cm⁻¹": 1317}, "notes_on_the_results": {"notes": ["Electronic permittivity ε∞, with the ions held: 2.57 along a, 2.54 along b and 2.54 along c, with a mean of 2.55. Well below the gap and above the vibrations, the mean gives a refractive index of 1.598, and the birefringence is 0.010.", "Born charges in e, as means over directions: Sr +2.60 (principal values +2.41, +2.51 and +2.87), S +3.55, O1 −1.50 (principal values −2.18, −1.19 and −1.14), O2 −1.51 (principal values −2.43, −1.07 and −1.02), O3 −1.57 (principal values −2.25, −1.27 and −1.19).", "Static permittivity, with the ions free and the cell held: 7.56 along a, 31.4 along b and 8.51 along c, with a mean of 15.8. Of the 13.3 that the ions add to the mean, 8.71 comes from the vibration at 47 cm⁻¹ (kinetic energy 64% O and 29% Sr) and 1.25 from that at 122 cm⁻¹ (51% O, 37% Sr and 12% S). No mean frequency of the polar vibrations is given, since the lowest vibration came out imaginary.", "Optical vibrations at Γ, without the longitudinal shift, run from 5i to 1297 cm⁻¹, and number 69. The lowest one's kinetic energy is 61% Sr and 39% O, and the highest one's 56% O and 44% S. With the field that a long polar wave brings, the highest frequency in any direction is 1317 cm⁻¹.", "The lowest frequency is too near zero to tell whether the crystal would distort, since for such a vibration a real one under 23 cm⁻¹ can't be told from an imaginary one.", "By site, the lowest vibration's kinetic energy is 61% Sr, 18% O2 and 15% O3."], "on_the_method": {"caveats": ["No mean frequency of the polar vibrations is given, since the lowest vibration came out imaginary.", "The lowest frequency is too near zero to tell whether the crystal would distort, since for such a vibration a real one under 23 cm⁻¹ can't be told from an imaginary one."]}}, "run_times": {"this_calculation": ["Our DFT code, r²SCAN0 DFPT Γ-point phonons with their ground state (24 atoms, 12 k-points): 16 min on 16 vCPUs (AMD EPYC).", "Our DFT code, r²SCAN DFPT Γ-point phonons with their ground state, 2 runs (24 atoms): 2.3 min (12 k-points) and 6.7 min (36 k-points) on 16 vCPUs.", "Our DFT code, r²SCAN0 single point (24 atoms, 12 k-points): 39 s on 16 vCPUs (AMD EPYC).", "Our DFT code, r²SCAN0 DFPT permittivity and Born charges with their ground state (24 atoms, 12 k-points): 10 min on 16 vCPUs (AMD EPYC).", "Together these used 9.5 vCPU-hours."]}}